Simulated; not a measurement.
{"formula": "CoNi", "space_group": "C2/m", "property": "plasma frequency and Fermi velocity", "method": {"name": "r²SCAN", "program": "The DFT code and BoltzTraP2 26.3.1", "known_error": "In our tests on 28 metals, its plasma frequencies missed the measured ones by 13% in the median and were mostly too high, most of all in the magnets Fe and FeSn, at 1.7 and 2.6 times the measured."}, "notes": ["BoltzTraP2 interpolated the bands from 1334 irreducible k-points. The sums over the Fermi surface are at 300 K, without spin–orbit coupling. The plasma frequency is Drude's, unscreened. All electrons are taken to have one mean free path λ, which isn't calculated. Correlations that make electrons heavier are left out.", "These are the figures of the magnetic order that is given, and can change much with that order.", "The remaining notes are on the crystal's structure and ground state.", "r²SCAN puts the magnetic metals Cr, Fe and Co too low in energy beside many of their compounds, so one that has been made can seem unstable, most of all where that element is among its competing phases.", "r²SCAN can give a metal moments that are too large, or that the real one lacks, and can choose the wrong order."], "values": {"plasma_frequency_eV": 6.95, "rms_fermi_velocity_1e5_m_per_s": 4.84, "resistivity_times_mean_free_path_1e-16_ohm_m2": 6.72, "lowest_plasma_frequency_eV": 6.52, "highest_plasma_frequency_eV": 7.45, "resistivity_times_mean_free_path_along_best_axis_1e-16_ohm_m2": 5.44, "resistivity_times_mean_free_path_along_worst_axis_1e-16_ohm_m2": 8.49, "spin_polarisation_of_current_percent": 60}, "structure": {"cell": {"a": 9.107, "b": 2.441, "c": 4.335, "beta": 118.25}, "sites": [["Co", "4i", 0.1239, 0, 0.2855], ["Ni", "4i", 0.3758, 0, 0.2137]], "relaxed_in": "r²SCAN", "starting_structure": "a calculated one from the Alexandria database"}, "ground_state": {"method": "r²SCAN", "program": "dft", "energy_above_hull_meV_per_atom": 34, "magnetic_order": "ferromagnetic"}, "notes_on_the_results": {"notes": ["The plasma frequency is 7.45 eV along b, 6.86 at 7° from the normal to the bc plane and 6.52 at 7° from c, with a root mean square of 6.95.", "The resistivity times λ is 5.44 × 10⁻¹⁶ Ω m² along b, 6.90 at 13° from the normal to the bc plane and 8.49 at 13° from c, with a harmonic mean of 6.72.", "The mean plasma frequency is 6.23 eV for the majority spin and 3.09 eV for the minority spin, which add in squares. In these sums the two spins have 0.13 and 0.71 states per eV and atom, with root-mean-square velocities of 11.0 and 2.34 × 10⁵ m/s. With one relaxation time, the current's spin polarisation is 60%, in favour of the majority spin.", "The remaining notes are on the crystal's structure and ground state.", "The crystal lies 34 meV per atom above another structure of this formula, one from our own calculations in space group Pmma."]}, "run_times": {"this_property": ["r²SCAN single point with band energies, 4 runs (4 atoms, 5,184 k-points, spin-polarised): from 24 s (bands at 320 k-points) to 28 s (bands at 667 k-points) on 16 vCPUs (AMD EPYC), summing to 1.8 min.", "BoltzTraP2, band interpolation and Boltzmann transport, 2 runs (4 atoms, 12 bands): 22 s (463 irreducible k-points) and 28 s (1,334 irreducible k-points) on 4 vCPUs (Intel Xeon).", "Together these used 31 vCPU-minutes."]}}